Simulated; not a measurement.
{"formula": "K4Pr3NpS8", "space_group": "R-3m", "property": "band gap", "method": {"name": "HSE06, without phonons or spin–orbit coupling", "program": "our DFT code", "known_error": "We have no test on such magnets, and in our tests on four magnetic dioxides of actinides HSE06 missed the measured gap by 0.3 eV on average."}, "notes": ["Whether the gap is direct is left open, since the calculated cell is nearly 4 copies of a smaller one, whose bands it folds together.", "Real 4f levels can lie within the gap, and absorb light below it.", "Spin–orbit coupling, which is left out, splits a partly filled f shell, and may change this gap markedly.", "The remaining notes are on the crystal's structure and ground state.", "Pr is calculated as trivalent, with its 4f electrons held in the core, so their moment and levels are left out. Its PAW file is pslibrary's, regenerated with an added f projector that was set by agreement with VASP.", "A partly filled 5f shell has several states in r²SCAN, and a calculation can end in one that is up to 0.1 eV per atom above the lowest, with another gap and another ranking of the magnetic orders.", "The ground state's moments on neptunium are the spins alone, without the orbital moments that spin–orbit coupling brings. The real moments on neptunium, and their order, may be quite different, or they may vanish.", "r²SCAN puts the filled 5f levels of neptunium too high and the empty ones too low, so the real gap may be much wider than r²SCAN's.", "The ground state's values with spin–orbit coupling are our DFT code's without it, plus the changes that VASP finds in r²SCAN, since our DFT code can't add it with our PAW files that hold 4f electrons in the core.", "r²SCAN+rVV10 can choose the wrong magnetic order, or give one to a crystal that really has none."], "caution": "The crystal's structure or ground state is in some doubt; see the notes after the results.", "structure": {"cell": {"a": 8.386, "c": 21.843}, "sites": [["K", "3a", 0, 0, 0], ["K", "9e", 0.5, 0, 0], ["Pr", "9d", 0.5, 0, 0.5], ["Np", "3b", 0, 0, 0.5], ["S", "6c", 0, 0, 0.2378], ["S", "18h", 0.1648, 0.8352, 0.5702]], "relaxed_in": "r²SCAN+rVV10", "starting_structure": "a calculated one from the Alexandria database"}, "values": {"band_gap_eV": 1.82, "gap_type": null, "least_direct_gap_eV": null, "band_gap_with_spin_orbit_eV": null}, "ground_state": {"method": "r²SCAN+rVV10", "program": "our DFT code", "energy_above_hull_meV_per_atom": 0, "band_gap_eV": 0.9, "band_gap_with_spin_orbit_eV": 0.7, "magnetic_order_without_4f_moments": "ferromagnetic", "kind_of_order_is_decided_in_this_method": false}, "notes_on_the_results": {"notes": ["HSE06 with spin–orbit coupling isn't set up here for magnets. The change that the coupling makes in VASP's r²SCAN would leave a gap of 1.63 eV, but what it does to this partly filled shell there needn't hold in HSE06.", "The remaining notes are on the crystal's structure and ground state.", "The magnetic order is undecided, since the lowest states are too close to rank with confidence.", "The gap depends on the order: in r²SCAN+rVV10 and on the same k-points, another state, with opposed spins and no net moment, has a gap that is 0.08 eV wider.", "The ground state's band edges weren't searched for again with spin–orbit coupling, so its gap with that may be too wide."]}, "run_times": {"this_property": ["Our DFT code, HSE06 single point with band energies, 2 runs (16 atoms, 16 k-points, bands at 2 k-points, spin-polarised): 3.3 to 7.8 min each on 16 vCPUs (Intel Xeon).", "Our DFT code, PBEsol+U single point, 2 runs (16 atoms, 9 k-points, spin-polarised): 7 s to 2.3 min each on 4 vCPUs.", "Our DFT code, PBEsol+U search for the lowest filling of the orbitals (16 atoms, 9 k-points, spin-polarised, light settings): 25 s on 4 vCPUs (Intel Xeon).", "Together these used 3.1 vCPU-hours."]}}